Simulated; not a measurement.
{"formula": "CaMg2SbN", "space_group": "P4/mmm", "property": "spin–orbit splittings at the band edges", "method": {"name": "r²SCAN with spin–orbit coupling", "program": "dft", "known_error": "In our tests on 11 semiconductors with no atom heavier than tellurium, r²SCAN's split-off energies were typically 5% under the measured ones (in Carrier and Wei, arXiv:cond-mat/0403409), while its gaps are usually too narrow, and its spin splittings have had only one test against measurement (Sakano et al., arXiv:1205.3005)."}, "notes": ["The bands, and so the gap, were made self-consistent with spin–orbit coupling, with no atom moved.", "The crystal has an inversion, which with time reversal keeps every level twofold, so no band's spins are split.", "The remaining notes are on the crystal's structure and ground state.", "The ground state's two gaps alone don't show whether spin–orbit coupling has inverted the bands.", "With spin–orbit coupling a gap in r²SCAN is usually too narrow, unless the bands are inverted, so it needn't be nearer the real one than the gap without."], "caution": "Some of these results are doubtful; see the notes after them.", "structure": {"cell": {"a": 4.39, "c": 4.815}, "sites": [["Ca", "1a", 0, 0, 0], ["Mg", "2e", 0, 0.5, 0.5], ["Sb", "1c", 0.5, 0.5, 0], ["N", "1b", 0, 0, 0.5]], "relaxed_in": "r²SCAN", "starting_structure": "a calculated one from the Alexandria database"}, "values": {"r²SCAN_gap_without_the_coupling_eV": 0.48, "r²SCAN_gap_with_the_coupling_eV": 0.31, "valence_top_at": "Γ", "conduction_bottom_at": "Γ", "valence_split_off_energy_eV": 0.44, "valence_spin_splitting_meV": 0, "valence_spin_splitting_coefficient_α_eV_Å": 0, "conduction_spin_splitting_meV": 0, "conduction_spin_splitting_coefficient_α_eV_Å": 0}, "ground_state": {"method": "r²SCAN", "program": "dft", "energy_above_hull_meV_per_atom": 85, "magnetic_order": "none"}, "notes_on_the_results": {"notes": ["In so narrow a gap the coupling may have inverted the bands, which this calculation doesn't check.", "Without the coupling, the valence edge at Γ has three levels within 70 meV. With it, the second pair of levels there lies 114 meV lower than the first, and the third 496 meV lower. That fits one threefold level which the crystal field has split, with a split-off energy of 435 meV, though the levels' orbitals weren't examined.", "Without the coupling, the conduction edge isn't a threefold level that lies clear of the other bands, so it gets no split-off energy.", "The remaining notes are on the crystal's structure and ground state.", "In r²SCAN, a gap as narrow as this crystal's is often half the real one, or less."]}, "run_times": {"this_property": ["r²SCAN+SOC single point with band energies (5 atoms, 150 k-points, with a search for the band edges over many further k-points): 5 s on 16 vCPUs (AMD EPYC)."]}}